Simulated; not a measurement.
{"formula": "Sr2CrTaO6", "space_group": "I4/m", "property": "band gap", "method": {"name": "HSE06, without phonons or spin–orbit coupling, but for the values that name the coupling", "program": "dft", "known_error": "In our tests on 44 magnetic insulators of 3d metals, HSE06 missed the measured gap, mostly an edge of absorption, by 0.7 eV on average, and was usually too wide."}, "notes": ["Whether the gap is direct is judged in the zone of the magnetic cell, which is twice as large as the crystal's primitive cell and folds its bands.", "Excitations within a partly filled d shell can absorb light far below this gap.", "That is with the moments along c, and is only an estimate, since a magnet's band edges may be other states in the two methods.", "The remaining notes are on the crystal's structure and ground state.", "r²SCAN+U can choose the wrong magnetic order, or give one to a crystal that really has none."], "structure": {"cell": {"a": 5.565, "c": 7.926}, "sites": [["Sr", "4d", 0, 0.5, 0.25], ["Cr", "2a", 0, 0, 0], ["Ta", "2b", 0, 0, 0.5], ["O", "4e", 0, 0, 0.2503], ["O", "8h", 0.2222, 0.2785, 0]], "relaxed_in": "r²SCAN+U (U = 1 eV on Cr)", "starting_structure": "a calculated one from the Open Quantum Materials Database"}, "values": {"band_gap_eV": 3.96, "gap_type": "indirect", "least_direct_gap_eV": 4.26, "band_gap_with_spin_orbit_eV": 3.95, "sizes_of_the_largest_moments_within_atomic_spheres_μB": {"Cr": 2.42}}, "ground_state": {"method": "r²SCAN+U", "program": "dft", "energy_above_hull_meV_per_atom": 0, "band_gap_eV": 2.73, "band_gap_with_spin_orbit_eV": 2.72, "magnetic_order": "antiferromagnetic"}, "notes_on_the_results": {"notes": ["The gap with spin–orbit coupling is HSE06's, less the 0.01 eV that the coupling takes from the gap in r²SCAN+U on this structure."]}, "run_times": {"this_property": ["HSE06 single point with band energies (20 atoms, 32 k-points, bands at 1 k-point, spin-polarised): 35 s on 16 vCPUs (AMD EPYC)."]}}